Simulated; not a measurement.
{"formula": "Cu2HgGeTe2S2", "space_group": "Fmm2", "property": "Seebeck coefficient against doping and temperature", "of": {"carriers": "holes"}, "method": {"name": "Boltzmann equation at a constant relaxation time, on r²SCAN's bands with spin–orbit coupling", "program": "The DFT code and BoltzTraP2 26.3.1", "known_error": "In our tests on six undoped semimetals at 300 K, it had the wrong sign in four, and missed the measured coefficients by 9 to 177 μV/K. In later tests with the DFT code on ScAs and WSi₂, whose bands overlap by over 1 eV, it had the right signs, and missed their small coefficients by up to 7 μV/K. In our tests on 18 doped crystals with gaps under 1 eV in r²SCAN, it missed 76 measured coefficients by 24 μV/K in the median, and nine in ten by under 100."}, "notes": ["BoltzTraP2 interpolated the bands from 375 k-points that symmetry leaves distinct, and misses further points near the edges by about 2 meV.", "Each mass is that of one parabolic band with as many holes and the same conductivity or Seebeck coefficient. Those are of the holes alone, and count the undoped crystal's own among them.", "The values without an axis are for grains of all orientations side by side.", "While one sign of carrier conducts, the coefficient depends on how the relaxation time changes with energy, and not on its length. The second set of values has scattering in proportion to the density of states, which in doped crystals missed measurements by more, nearly always falling short, and sometimes had the wrong sign. Among undoped semimetals it had the measured sign in CoSi, NbP, NbAs, TaAs and ScAs, but on r²SCAN's bands not in Fe₂VAl.", "Doping only moves the Fermi level in the static crystal's bands, which is crude at 10²¹ per cm³. Phonon drag and polarons are left out, and whether the crystal can be so doped or so heated isn't calculated.", "The remaining notes are on the crystal's structure and ground state.", "r²SCAN puts Cu's and Ag's filled d levels too high, so such a compound's gap is typically 0.6 to 1.1 eV too narrow, and can close."], "caution": "Some of these results are doubtful; see the notes after them.", "structure": {"cell": {"a": 8.285, "b": 8.332, "c": 11.199}, "sites": [["Cu", "8b", 0.25, 0.25, 0], ["Hg", "4a", 0, 0, 0.2197], ["Ge", "4a", 0, 0, 0.7109], ["Te", "8c", 0, 0.2322, 0.8642], ["S", "8d", 0.2231, 0, 0.5901]], "relaxed_in": "r²SCAN", "starting_structure": "a calculated one from the Open Quantum Materials Database"}, "values": {"net_doping_per_cm3": [1e+18, 1e+19, 1e+20, 1e+21], "seebeck_coefficient_microvolt_per_K": {"300 K": [-13, 9, 106, 77], "600 K": [-19, -3, 120, 122], "900 K": [-27, -18, 67, 147]}, "seebeck_coefficient_with_scattering_by_density_of_states_microvolt_per_K": {"300 K": [-91, -95, -38, 25], "600 K": [-80, -85, -103, 15], "900 K": [-71, -74, -91, -39]}, "seebeck_coefficient_by_axis_microvolt_per_K": {"a": {"300 K": [35, 65, 129, 83], "600 K": [43, 66, 182, 125], "900 K": [32, 44, 139, 147]}, "b": {"300 K": [-67, -65, 19, 74], "600 K": [-86, -83, -27, 138], "900 K": [-88, -86, -51, 165]}, "c": {"300 K": [7, 35, 107, 53], "600 K": [-24, -7, 109, 100], "900 K": [-50, -42, 39, 132]}}, "conductivity_over_relaxation_time_1e18_per_ohm_m_s": {"300 K": [2.4, 2.4, 4.1, 29], "600 K": [4.5, 4.4, 5.2, 28], "900 K": [7.8, 7.7, 7.6, 26]}, "conductivity_over_relaxation_time_by_axis_1e18_per_ohm_m_s": {"a": {"300 K": [2.7, 2.9, 7.4, 64], "600 K": [5.7, 5.8, 8.9, 60], "900 K": [10, 10, 12, 54]}, "b": {"300 K": [3.0, 2.7, 2.0, 8.3], "600 K": [5.1, 4.8, 3.5, 8.8], "900 K": [8.0, 7.8, 6.2, 10]}, "c": {"300 K": [1.4, 1.4, 3.1, 16], "600 K": [2.8, 2.7, 3.3, 14], "900 K": [4.9, 4.8, 4.6, 13]}}, "undoped_seebeck_coefficient_microvolt_per_K": {"300 K": -16, "600 K": -21, "900 K": -28}, "undoped_seebeck_coefficient_with_scattering_by_density_of_states_microvolt_per_K": {"300 K": -90, "600 K": -80, "900 K": -71}, "undoped_seebeck_coefficient_by_axis_microvolt_per_K": {"a": {"300 K": 31, "600 K": 40, "900 K": 30}, "b": {"300 K": -67, "600 K": -86, "900 K": -88}, "c": {"300 K": 4, "600 K": -26, "900 K": -51}}, "undoped_conductivity_over_relaxation_time_1e18_per_ohm_m_s": {"300 K": 2.4, "600 K": 4.5, "900 K": 7.8}, "undoped_conductivity_over_relaxation_time_by_axis_1e18_per_ohm_m_s": {"a": {"300 K": 2.7, "600 K": 5.7, "900 K": 10}, "b": {"300 K": 3.1, "600 K": 5.2, "900 K": 8.1}, "c": {"300 K": 1.4, "600 K": 2.8, "900 K": 5.0}}, "undoped_carriers_of_each_sign_per_cm3": {"300 K": 1.4e+19, "600 K": 3.2e+19, "900 K": 6.4e+19}, "fermi_level_below_the_valence_band_top_eV": {"300 K": [0.02, 0.03, 0.1, 0.25], "600 K": [-0.02, -0.01, 0.05, 0.23], "900 K": [-0.07, -0.06, 0.0, 0.2]}, "conductivity_mass_in_electron_masses": {"300 K": [0.63, 0.64, 0.75, 0.96], "600 K": [0.81, 0.81, 0.85, 1.0], "900 K": [0.96, 0.96, 0.98, 1.1]}, "seebeck_mass_in_electron_masses": {"300 K": [0.75, 0.78, 1.1, 2.7], "600 K": [1.4, 1.5, 1.6, 2.3], "900 K": [1.9, 1.9, 1.9, 2.2]}, "highest_power_factor_over_relaxation_time_1e10_W_per_m_K2_s": {"300 K": 18, "600 K": 41, "900 K": 56}, "doping_at_that_power_factor_per_cm3": {"300 K": 1e+21, "600 K": 1e+21, "900 K": 1e+21}, "seebeck_coefficient_at_that_power_factor_microvolt_per_K": {"300 K": 79, "600 K": 122, "900 K": 147}, "with_a_coefficient_of_at_least_100_microvolt_per_K": {"highest_power_factor_over_relaxation_time_1e10_W_per_m_K2_s": {"300 K": 13}, "doping_at_that_power_factor_per_cm3": {"300 K": 4e+20}, "seebeck_coefficient_at_that_power_factor_microvolt_per_K": {"300 K": 100}}, "overlap_of_these_bands_eV": 0.09}, "ground_state": {"method": "r²SCAN", "program": "dft", "energy_above_hull_meV_per_atom": 81, "magnetic_order": "none"}, "notes_on_the_results": {"notes": ["The undoped crystal's own electrons and holes change the coefficient by 10 μV/K or more up to 10²⁰ per cm³ at 300 K, up to 10²⁰ at 600 K and up to 10²¹ at 900 K, and the second set's often at heavier doping and lower temperature too. Those values, of which some even have their sign reversed, hang on the overlap, and on giving electrons and holes the same relaxation time. r²SCAN can close a real gap. HSE06 gives these bands a gap of 0.40 eV.", "The bands have an overlap of 0.09 eV, against an overlap of 0.09 eV without spin–orbit coupling. A narrow gap or an overlap can change much with the method, and these results with it.", "Within 0.3 eV of their top, the valence bands have maxima at a point near k = (0, 0.06, 0) (one valley, in one spin–orbit branch), at a point near k = (1, 0.06, 0) (2 valleys, in one spin–orbit branch, 0.16 eV lower) and at a point near k = (0, 0.06, 0) (2 valleys, in one spin–orbit branch, 0.22 eV lower). Here k is in the reciprocal axes of the conventional cell. Valleys with a barrier of under 15 meV between them count as one. Where the coupling parts the spins, a valley that is named for a point may lie beside it.", "If the real crystal has a gap, even HSE06 may leave it too narrow or closed, since the structure was relaxed without one, which can move the bonds that set it.", "The undoped values hang on the overlap, and the coefficient above all on the assumption that electrons and holes have the same relaxation time.", "The highest power factor is sought among the dopings of 10¹⁷ to 10²¹ per cm³ that give the coefficient the carriers' own sign, and leave the Fermi level within 0.5 eV of the overlap. At 600 and 900 K it is still rising at one of those limits. At 300 K its coefficient is under 100 μV/K in size, so the carriers' own conduction of heat would leave a poor thermoelectric."]}, "run_times": {"this_property": ["r²SCAN+SOC single point with band energies, 4 runs (8 atoms, 245 k-points): from 24 s (bands at 45 k-points) to 54 s (bands at 169 k-points) on 16 vCPUs (AMD EPYC), summing to 2.5 min.", "BoltzTraP2, band interpolation and Boltzmann transport (8 atoms, 12 bands, 375 irreducible k-points): 13 s on 4 vCPUs (Intel Xeon).", "BoltzTraP2, band interpolation and search for valleys (8 atoms, 12 bands, 375 irreducible k-points): 13 s on 4 vCPUs (Intel Xeon).", "Together these used 43 vCPU-minutes."]}}